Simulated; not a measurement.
{"formula": "Na3Y2CrO6", "space_group": "C2/m", "property": "effective masses", "method": {"name": "r²SCAN+U without spin–orbit coupling or phonons, as the bare bands' conductivity masses, averaged over each edge's carriers at 300 K", "program": "The DFT code and BoltzTraP2 26.3.1"}, "notes": ["A carrier's mass is the harmonic mean over directions.", "The distance to the next band is the least at one k-point, among the states within 0.1 eV of the edge.", "A density-of-states mass is that of one band with both spins which would hold as many carriers.", "The moments are held in their order, which a real crystal may have lost at 300 K. Another order, even of nearly the same energy, can halve or double a heavy mass.", "These masses can depend strongly on the U, and with the same U two codes differed by a quarter in one of our tests. Real carriers in such a crystal may hop as small polarons, which are left out.", "Coordinates of k are in the reciprocal axes of the conventional cell.", "The remaining notes are on the crystal's structure and ground state.", "In our tests on oxides, the gap in r²SCAN with a U missed measured ones by 0.5 eV on average, and was about as often too wide as too narrow.", "r²SCAN+U can choose the wrong magnetic order, or give one to a crystal that really has none."], "caution": "Some of these results are doubtful; see the notes after them.", "values": {"electron_mass_mₑ": 2.8, "electron_masses_by_direction_mₑ": {"at 3° from [101]": 1.5, "along b": 3.8, "at 2° from [10−1]": 7.0}, "electron_density_of_states_mass_mₑ": 3.0, "effective_density_of_conduction_states_at_300_K_per_cm3": 1.3e+20, "conduction_bottom_at": "near k = (0.26, 1, 0.26)", "distance_to_the_next_conduction_band_of_its_spin_eV": 0.04, "distance_to_the_conduction_bottom_of_the_other_spin_eV": 0.5, "hole_mass_mₑ": 7.0, "hole_masses_by_direction_mₑ": {"at 15° from [10−1]": 4.7, "at 16° from [101]": 7.8, "along b": 12}, "hole_density_of_states_mass_mₑ": 9.6, "effective_density_of_valence_states_at_300_K_per_cm3": 7.5e+20, "valence_top_at": "zone-boundary point k = (0, 1, 0.5)", "distance_to_the_next_valence_band_of_its_spin_eV": 0.0, "distance_to_the_valence_top_of_the_other_spin_eV": 0.99}, "structure": {"cell": {"a": 5.647, "b": 9.8, "c": 5.763, "beta": 108.69}, "sites": [["Na", "2a", 0, 0, 0], ["Na", "4g", 0, 0.3445, 0], ["Y", "4h", 0, 0.1671, 0.5], ["Cr", "2d", 0, 0.5, 0.5], ["O", "4i", 0.2589, 0, 0.705], ["O", "8j", 0.2224, 0.3462, 0.7092]], "relaxed_in": "r²SCAN+U (U = 1 eV on Cr)", "starting_structure": "a calculated one from the Alexandria database"}, "ground_state": {"method": "r²SCAN+U", "program": "dft", "energy_above_hull_meV_per_atom": 63, "magnetic_order": "ferromagnetic", "kind_of_order_is_decided_in_this_method": false}, "notes_on_the_results": {"notes": ["The remaining notes are on the crystal's structure and ground state.", "The magnetic order is undecided, since the lowest states are too close to rank with confidence.", "The gap depends on the order: in r²SCAN+U and on the same k-points, another state, with opposed spins and no net moment, has a gap that is 0.20 eV wider."], "on_the_method": {"known_error": "We have no test on magnets or on bands as narrow as its holes', whose masses depend strongly on the functional and the U, and whose real carriers often hop as small polarons."}}, "run_times": {"this_property": ["r²SCAN+U single point with band energies, 6 runs (12 atoms, 294 k-points, spin-polarised): from 19 s (bands at 109 k-points) to 41 s (bands at 320 k-points) on 16 vCPUs (Intel Xeon), summing to 2.8 min.", "BoltzTraP2, band interpolation and Boltzmann transport (12 atoms, 6 bands, 625 irreducible k-points): 10 s on 4 vCPUs (Intel Xeon).", "Together these used 45 vCPU-minutes."]}}